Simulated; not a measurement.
{"formula": "Ba3P3O10Cl", "space_group": "Pca2_1", "property": "relaxed structure and ground state", "method": {"name": "vdW-DF-cx", "program": "VASP 6.6.1", "in_general": "The crystal is relaxed with density functional theory in VASP, a plane-wave PAW code, using vdW-DF-cx, a nonlocal van der Waals functional, with spin. DFT starts from a learned potential's guess (PET-MAD or PET-OMat) where that lies near the starting structure, and from the starting structure too where the guess goes far. A few collinear magnetic orders are tried wherever a moment survives, and the relaxation keeps the starting symmetry unless such an order lowers it. All this is at 0 K, for perfectly ordered crystals, without zero-point energy, spin–orbit coupling or a Hubbard U. VASP gives the energies, forces and stresses, and our own optimiser moves the atoms and the cell, with the stress corrected for the finite cutoff."}, "values": {"volume_Å3_per_atom": 16.42, "density_g_per_cm3": 4.17, "formation_energy_eV_per_atom": -2.806, "band_gap_eV": 5.47, "least_direct_gap_eV": 5.47, "magnetic_order": "none"}, "structure": {"cell": {"a": 14.173, "b": 5.56, "c": 14.17}, "sites": [["Ba", "4a", 0.0578, 0.0131, 0], ["Ba", "4a", 0.1829, 0.5001, 0.4261], ["Ba", "4a", 0.2035, 0.9966, 0.7135], ["P", "4a", 0.0333, 0.4999, 0.654], ["P", "4a", 0.0846, 0.5147, 0.8619], ["P", "4a", 0.1803, 0.4897, 0.1301], ["O", "4a", 0.0089, 0.518, 0.9384], ["O", "4a", 0.0241, 0.5441, 0.7648], ["O", "4a", 0.0477, 0.2363, 0.6332], ["O", "4a", 0.0689, 0.4038, 0.1247], ["O", "4a", 0.1009, 0.6767, 0.609], ["O", "4a", 0.1395, 0.278, 0.8585], ["O", "4a", 0.1496, 0.7348, 0.867], ["O", "4a", 0.1868, 0.7374, 0.0842], ["O", "4a", 0.212, 0.4863, 0.2325], ["O", "4a", 0.2239, 0.2864, 0.0709], ["Cl", "4a", 0.1184, 0.9964, 0.3586]], "relaxed_in": "vdW-DF-cx", "starting_structure": "a measured one from the Crystallography Open Database", "before_relaxation": {"space_group": "Pca2_1", "cell": {"a": 14.277, "b": 5.597, "c": 14.159}, "sites": [["Ba", "4a", 0.0577, 0.0127, 0], ["Ba", "4a", 0.1829, 0.4991, 0.4269], ["Ba", "4a", 0.2027, 0.9973, 0.7132], ["P", "4a", 0.0349, 0.5034, 0.6515], ["P", "4a", 0.0852, 0.5137, 0.8594], ["P", "4a", 0.1774, 0.4913, 0.1316], ["O", "4a", 0.0082, 0.5182, 0.9326], ["O", "4a", 0.0298, 0.5447, 0.7604], ["O", "4a", 0.0508, 0.2467, 0.6299], ["O", "4a", 0.0676, 0.4099, 0.1254], ["O", "4a", 0.098, 0.6797, 0.605], ["O", "4a", 0.1385, 0.2804, 0.8571], ["O", "4a", 0.1481, 0.7301, 0.8671], ["O", "4a", 0.1841, 0.7352, 0.0879], ["O", "4a", 0.208, 0.4827, 0.2329], ["O", "4a", 0.2205, 0.2921, 0.0728], ["Cl", "4a", 0.1205, 0.9963, 0.3612]]}}, "measured": ["Measured at an unlisted temperature: a = 14.277 Å, b = 5.597 Å and c = 14.159 Å (Yu et al., Journal of the American Chemical Society, 2013; COD 4120694). The relaxed volume is 1.3% smaller. In the measured cell, the relaxed fractional coordinates put every atom within 0.10 Å of its measured place."], "notes_on_the_results": {"notes": ["Relaxed Ba₃P₃O₁₀Cl: space group Pca2_1, 68 atoms in the primitive cell, 16.42 Å³ per atom, 4.17 g/cm³", "Neighbours: Ba1 has 9 O at 2.67 to 3.23 Å and 1 Cl at 3.20 Å [1 more O at 3.82 Å]. Ba2 has 7 O at 2.72 to 3.19 Å and 2 Cl at 3.06 and 3.10 Å [2 more O at 3.73 to 3.80 Å]. Ba3 has 8 O at 2.73 to 3.09 Å and 1 Cl at 3.25 Å [1 more O at 3.65 Å]. P1, P2 and P3 have 4 O at 1.51 to 1.65 Å. O1, O5, O6, O9 and O10 have 1 P at 1.51 to 1.54 Å and 3 Ba at 2.72 to 3.23 Å. O2 has 2 P at 1.59 and 1.63 Å (141° apart). O3 has 1 P at 1.51 Å and 2 Ba at 2.78 and 2.82 Å. O4 has 2 P at 1.60 and 1.65 Å (139° apart) and 1 Ba at 2.80 Å. O7 has 1 P at 1.53 Å and 3 Ba (1 at 2.73, 1 at 2.76 and 1 at 2.83 Å). O8 has 1 P at 1.53 Å and 3 Ba (1 at 2.67, 1 at 2.80 and 1 at 3.19 Å). Cl has 4 Ba at 3.06 to 3.25 Å. The shortest Ba–P distance is 3.41 Å.", "Formation energy: −2.806 eV per atom, from bcc Ba (space group Im-3m), black P (space group Cmce; measured enthalpies usually start from red P or else from white P, which lies higher), O₂ molecules and Cl₂ molecules.", "Magnetism: no moments survive from a start with parallel spins.", "Band gap (vdW-DF-cx): 5.47 eV, direct, at Γ."]}, "run_times": {"this_calculation": ["The learned potential PET-MAD, first guess at the structure, which DFT may not use (68 atoms): 23 s on 4 vCPUs (Intel Xeon).", "VASP, vdW-DF-cx single point, 2 runs (68 atoms): 8.6 min (4 k-points, spin-polarised, light settings) and 14 min (24 k-points) on 32 vCPUs.", "The learned potential PET-OMat, finite-difference Hessian to precondition DFT's relaxation (68 atoms): 24 s on 4 vCPUs (AMD EPYC).", "VASP, vdW-DF-cx relaxation (68 atoms, 4 k-points, 4 steps): 20 min on 32 vCPUs (Intel Xeon).", "VASP, vdW-DF-cx single point with band energies (68 atoms, 8 k-points, bands at 23 k-points): 25 min on 32 vCPUs (AMD EPYC).", "Together these used 36 vCPU-hours."]}}